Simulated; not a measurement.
{"formula": "Li4MnH6", "space_group": "Im-3m", "property": "relaxed structure and formation energy", "method": {"name": "r²SCAN", "program": "dft", "known_error": "On compounds other than oxides and halides in our tests, it missed measured formation enthalpies by 0.06 eV per atom and volumes by 1.6% on average. Its competing phases and elements may have used any of our builds. Put on one zero, their energies agreed within 0.13 meV per atom in nine of ten, but about one magnetic run in fifty ended in another state."}, "notes": ["A learned potential took the relaxation's first steps, and DFT finished it. No distortion of lower symmetry was looked for, except any that an order of spins or orbitals brings, so the crystal may be unstable against one.", "The hull is built from a list of measured and predicted phases of these elements, in the same method. Most of those were relaxed by a learned potential and then loosely by DFT, which in a few left the potential's cell as it was.", "In our tests the cohesive energies of 22 transition metals missed by 0.4 eV per atom on average, and a compound carries its elements' errors in proportion.", "The formation energy leaves out zero-point energy, which matters with so much hydrogen.", "The formation energy is relative to bcc Li, antiferromagnetic δ-Mn (lower in r²SCAN than its usual form) and H₂ molecules.", "Our list of phases has no other structure of this formula, so none was compared.", "Its gap is called direct or indirect in the zone of the magnetic cell, which is twice as large as the crystal's primitive cell and folds its bands.", "r²SCAN can choose the wrong magnetic order, or give one to a crystal that really has none."], "caution": "Some of these results are doubtful; see the notes after them.", "values": {"formation_energy_eV_per_atom": -0.314, "energy_above_hull_meV_per_atom": 43, "cohesive_energy_eV_per_atom": 2.46, "band_gap_eV": 0.89, "gap_is_direct": false, "least_direct_gap_eV": 0.95, "density_g_per_cm3": 1.48, "volume_Å3_per_atom": 9.07, "magnetic_order": "antiferromagnetic", "kind_of_order_is_decided_in_this_method": false, "net_moment_μB_per_formula_unit": 0.0, "dimensions_of_bonding": 3, "is_polar": false, "nearest_neighbours_Å": {"Mn–H": 1.65, "Li–H": 2.08}, "neighbours": {"Li": "6 H at 2.08 Å", "Mn": "6 H at 1.65 Å [MnH₆ octahedron]", "H": "1 Mn at 1.65 Å and 4 Li at 2.08 Å"}, "shortest_distances_of_other_pairs_Å": {"Li–Mn": 2.53, "Li–Li": 2.92}, "lowest_mixture_of_other_formulas": [{"formula": "LiH", "space_group": "Fm-3m", "share_of_atoms": 0.545, "formation_energy_eV_per_atom": -0.468, "structure_is_from": "the Materials Project"}, {"formula": "LiMnH3", "space_group": "Pmmn", "share_of_atoms": 0.455, "formation_energy_eV_per_atom": -0.224, "structure_is_from": "Alexandria"}], "energy_above_that_mixture_meV_per_atom": 43}, "structure": {"cell": {"a": 5.844}, "sites": [["Li", "8c", 0.25, 0.25, 0.25], ["Mn", "2a", 0, 0, 0], ["H", "12e", 0.283, 0, 0]], "relaxed_in": "r²SCAN", "before_relaxation": {"source": "a calculated one, made by putting other elements into a structure from the Materials Project or the Crystallography Open Database and relaxing it with the learned potential PET-OMat", "space_group": "Im-3m", "cell": {"a": 5.828}, "sites": [["Li", "8c", 0.25, 0.25, 0.25], ["Mn", "2a", 0, 0, 0], ["H", "12e", 0.2841, 0, 0]]}}, "notes_on_the_results": {"notes": ["Through its 6 H, Li shares faces with 2 Mn, edges with 6 Li, and corners with 6 Li (Li–H–Li 169°). Through its 6 H, Mn shares faces with 8 Li.", "The magnetic order is undecided, since the lowest states are too close to rank with confidence.", "The gap depends on the order: in r²SCAN and on the same k-points, another state, with a net moment of 1.0 μB per formula unit, has a gap that is 0.11 eV narrower.", "In its magnetic order, a distortion strains the crystal by up to 1.3% and shifts atoms by up to 0.04 Å, which is averaged out in the structure that is given.", "Without a U, the gap in r²SCAN of a compound with moments on an open d shell can be several times too narrow."]}, "run_times": {"relaxation_and_ground_state": ["r²SCAN single point, 6 runs (spin-polarised): from 4 s (11 atoms, 5×5×5 k-mesh) to 32 s (11 atoms, 10×10×10 k-mesh) on 4 vCPUs (Intel Xeon), summing to 95 s.", "r²SCAN single point (44 atoms, 128 k-points, spin-polarised, light settings): 13 s on 16 vCPUs (Intel Xeon).", "r²SCAN relaxation (11 atoms, 8×8×8 k-mesh, spin-polarised, 5 steps): 18 s on 16 vCPUs (Intel Xeon).", "r²SCAN single point (11 atoms, 8×8×8 k-mesh, light settings): 10 s on 4 vCPUs (Intel Xeon).", "r²SCAN single point, 5 runs (22 atoms, spin-polarised): from 10 s (256 k-points, light settings) to 16 s (240 k-points) on 16 vCPUs (Intel Xeon), summing to 57 s.", "r²SCAN relaxation (22 atoms, 96 k-points, spin-polarised, 5 steps): 9 s on 16 vCPUs (Intel Xeon).", "r²SCAN single point with band energies, 3 runs (22 atoms, 240 k-points, spin-polarised): from 8 s (bands at 38 k-points) to 15 s (bands at 134 k-points) on 16 vCPUs (Intel Xeon), summing to 35 s.", "Together these used 42 vCPU-minutes."]}}